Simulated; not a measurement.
{"formula": "Nb6WPt", "space_group": "I4/mmm", "property": "orbital make-up of the electronic states", "method": {"name": "r²SCAN, with Löwdin's projections of the states", "program": "our DFT code", "known_error": "In our tests on 61 crystals, our DFT code and VASP agreed within 0.05 eV on a centre and 1 point on a share nine times in ten, but another choice of orbitals often changes a share by 10 to 60% of itself, and typically moves a centre by 0.1 eV, or by 0.3 for an early metal's d and 0.7 for a metal's p."}, "notes": ["Our DFT code projects the states on free atoms' orbitals, made orthogonal by Löwdin's method, and our own script averages over energy, so counts and shares are approximate.", "A shell's centre is the mean energy of the middle 80% of its filled states, over all its element's atoms, and its marks are the means around their 10% and 90% points. Its count includes its share of the bonds, so a formally empty shell has one too.", "Energies are from the Fermi level, and states are counted down to −12 eV, or −17 for Nb 4d and W 5d. A shell may have gaps between its marks, so its centre is a mean and needn't be a level. Weight in a distant band can pull a mark far out, and the centre too.", "Densities of states are of both spins, and are converged to about 5%, except beside narrow peaks and in dips. Those at the Fermi level are averaged over about 0.1 eV, so beside a steep edge they take in its tail.", "The rest of the states lies in shells that aren't named, such as most elements' outer s, or in no orbital, as between the atoms. Most metals' empty p shells aren't projected on, so their neighbours' counts and shares take in part of that weight.", "These states are calculated without spin–orbit coupling, which would split Pt 5d and W 5d."], "values": {"filled_shells": {"Nb 4d": {"electrons_per_atom": 4.2, "centre_eV": -2.09, "lower_mark_eV": -4.4, "upper_mark_eV": -0.6}, "W 5d": {"electrons_per_atom": 5.0, "centre_eV": -2.13, "lower_mark_eV": -4.3, "upper_mark_eV": -0.6}, "Pt 5d": {"electrons_per_atom": 8.7, "centre_eV": -4.41, "lower_mark_eV": -5.1, "upper_mark_eV": -2.0}}, "states_at_the_fermi_level_per_eV_per_atom": 0.73, "mean_states_per_eV_per_atom_in_ranges_from_the_fermi_level": {"−1.5 to 0 eV": 1.1, "−0.3 to 0 eV": 0.74, "0 to 0.3 eV": 0.68, "0 to 1.5 eV": 0.75}, "shares_at_the_fermi_level_percent": {"Nb 4d": 67, "W 5d": 10, "Pt 5d": 9, "the rest": 14}, "states_at_the_fermi_level_per_eV_per_atom_of_its_element": {"Nb 4d": 0.65, "W 5d": 0.61, "Pt 5d": 0.54}}, "structure": {"cell": {"a": 4.61, "c": 13.058}, "sites": [["Nb", "4e", 0, 0, 0.247], ["Nb", "8g", 0, 0.5, 0.124], ["W", "2a", 0, 0, 0], ["Pt", "2b", 0, 0, 0.5]], "relaxed_in": "r²SCAN", "starting_structure": "a calculated one from the Alexandria database"}, "ground_state": {"method": "r²SCAN", "program": "our DFT code", "energy_above_hull_meV_per_atom": 92, "magnetic_order": "none"}, "notes_on_the_results": {"notes": ["Within 1.5 eV of the Fermi level the density of states, per eV and atom and averaged over about 0.1 eV, is highest (1.51) at the lower end of that range. Within 1.5 eV of the Fermi level it is lowest (0.44) at +1.00 eV."]}, "run_times": {"this_property": ["Our DFT code, r²SCAN single point with density of states (8 atoms, 8×8×8 k-mesh, 15×15×15 k-mesh for the density of states): 18 s on 16 vCPUs (AMD EPYC)."]}}